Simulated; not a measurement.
{"fragment": "CHCCCHCC", "formula": "C6H2", "face": "Ru(10-11)", "about": "Part of a network of reactions for the thermal atomic layer deposition of Ru on itself. The slab was cut from the crystal at rev-vdW-DF2's lattice (a = 2.711, c = 4.276 Å), and is 6.5 Å thick, with its lowest 50% of atoms held. In rev-vdW-DF2 its surface energy is 10% above that of the lowest face that was tried, (0001). In rev-vdW-DF2's tests of this slab with Cl, CO and an adatom, a finer k-mesh than the energies' moved an energy of adsorption by up to 0.02 eV (1.0%), a wider cell (where the site was the same) by 0.008 eV (0.4%), and more held layers by 0.09 eV (4.8%), where the percentages are of those energies' mean size.", "method": "Plane-wave PAW DFT. rev-vdW-DF2 made the structures and vibrations, from starts that learned potentials proposed, and r²SCAN+rVV10, optB88-vdW and RPBE are single points on those structures. optB88-vdW is close kin to rev-vdW-DF2, so their agreement shows little, and RPBE has no dispersion, so it binds large fragments too weakly. A star marks what is adsorbed. Each fragment is alone in its cell on a clean face, where a film that grows is crowded and rough. Energies are electronic, with no zero-point energy unless they say so. The slab is Ru56, with its lowest 28 atoms held, in a cell of 0.93 nm² by 22.5 Å, with a dipole correction. Its k-mesh is 2×2 shifted for structures and 3×3 for energies, which are extrapolated from a Gaussian smearing of 0.2 eV. Each energy had a search for lower electronic states. rev-vdW-DF2's also tested for a magnet, and the other methods have spin only where it found one. Free molecules and solids were relaxed in rev-vdW-DF2 too, in cells and meshes of their own, and each method has one cutoff for them and the slab. Atoms count as bonded within 1.22 times the sum of their covalent radii plus 0.1 Å, and hollows of different stacking aren't told apart. Wavenumbers are with the slab held still, so by the reduced mass the stretch of a bond to one of its atoms is too low, by up to about half where that atom is much the lighter.", "search": "The learned potential PET-MAD relaxed 112 starts, which were made by docking it at random sites. It then tried 96 changes to the lowest. Another learned potential relaxed 144 more starts. DFT relaxed 4 of the proposed structures.", "known_errors": ["Against 9 binding energies of H, O and small molecules on Ru, Rh and Ir, derived from measurements, the mean absolute error was 0.33 eV (29% of the mean size) in rev-vdW-DF2, 0.49 (43%) in r²SCAN+rVV10, 0.33 (29%) in optB88-vdW and 0.29 (25%) in RPBE. In rev-vdW-DF2, all of them were too strong. RPBE's error is mostly that of NH₃ and two alkanes, which it binds too weakly or not at all. In rev-vdW-DF2, 7 differences between them of over 0.2 eV (0.61 on average) were 25% off, and 100% had the right sign. So rev-vdW-DF2 missed our pass mark (0.2 eV and 25%, with differences under 50% off and 85% right in sign). Trends between faces are barely tested. No measured case had a halogen, a precursor or a large ligand, or was on Mo or a compound.", "A random 75 early fragments were searched again, about three times as hard and from another seed. In rev-vdW-DF2 that found a state over 0.1 eV lower (3% of a mean formation energy) in 6 of them, by at most 0.8 eV. The larger ones among them had had about 50 to 65 starts on PET-MAD, where later ones have 112."], "first_starts_that_became_something_else_on_PET-MAD": {"CCCHCCC* + H*": 1, "cyclo[C(C)CCCCH]* + H*": 1, "cyclo[C(CCH)CCCH]*": 1, "cyclo[CCCH(CC)CH]*": 1}, "formation_energy_eV": {"reaction": "6 CH4(g) → CHCCCHCC* + 11 H2(g)", "rev-vdW-DF2": 5.8, "r²SCAN+rVV10": 6.52, "optB88-vdW": 6.07, "RPBE": 7.92, "range": "2.12 eV, 32% of their mean size (0.72 eV without RPBE)", "signs": "agree"}, "in_rev-vdW-DF2": {"bonded": "C to 4 Ru; C to 2 Ru (×4); C to 1 Ru", "bonds_to_the_slab_Å": {"C1–Ru(s)": [2.08, 2.11, 2.27, 2.33], "C2–Ru(s)": [2.04, 2.16], "C3–Ru(s)": [2.4], "C5–Ru(s)": [2.08, 2.17], "C6–Ru(s)": [2.15, 2.2], "C7–Ru(s)": [2.11, 2.12]}, "own_bonds_Å": {"C1–C2": 1.39, "C2–C3": 1.42, "C3–H4": 1.1, "C3–C5": 1.44, "C5–C6": 1.36, "C6–C7": 1.4, "C7–H8": 1.1}, "bader_charge_e": -1.34, "bader_charges_e": {"C1": -0.45, "C2": -0.31, "C3": 0.01, "H4": 0.08, "C5": -0.23, "C6": -0.3, "C7": -0.23, "H8": 0.08}, "work_function_eV": {"clean": 5.2, "with_it": 4.67}, "d_band_centre_of_the_bonded_atoms_when_clean_eV": -1.38, "largest_move_of_a_slab_atom_Å": 0.12, "wavenumbers_cm-1": "185 241 282 325 343 346 367 379 402 463 486 530 543 637 768 796 945 1009 1139 1256 1441 1623 3014 3031", "poses_and_their_eV_above_it_on_the_structures_mesh": [["C to 4 Ru; C to 2 Ru (×4); C to 1 Ru", 0.0], ["C to 4 Ru; C to 2 Ru (×4); C to 1 Ru", 0.04], ["C to 4 Ru; C to 2 Ru (×4); C to 1 Ru", 0.05], ["C to 4 Ru; C to 3 Ru (×2); C to 1 Ru; C to 2 Ru (×2)", 0.27]], "structure_Å": "C1 0.00 0.00 0.96; C2 0.23 1.28 1.45; C3 -0.36 2.44 2.03; H4 -0.99 2.40 2.93; C5 0.11 3.70 1.51; C6 0.00 5.06 1.42; C7 0.06 6.45 1.51; H8 0.18 6.99 2.45; Ru(s) 1.28 1.48 -0.29; Ru(s) 1.25 -1.22 -0.23; Ru(s) -1.44 1.52 0.10; Ru(s) -1.40 -1.27 0.07; Ru(s) 1.23 4.17 -0.18; Ru(s) -1.43 4.22 0.07; Ru(s) 1.24 6.92 -0.20; Ru(s) -1.42 6.98 0.10"}, "run_times": ["a search for a fragment's poses with the learned potential PET-MAD (64 atoms): 529 s on 16 vCPUs (AMD EPYC).", "relaxations with a learned potential, and not DFT (64 atoms): 13 s on one shared H100.", "rev-vdW-DF2 relaxation of a slab, 5 runs (56 to 64 atoms): 27 to 81 s each on 16 vCPUs (AMD EPYC, Intel Xeon).", "rev-vdW-DF2 single point on a slab, with a search for lower electronic states, 3 runs (56 to 64 atoms): 19 to 386 s each on 16 vCPUs (AMD EPYC).", "r²SCAN+rVV10 single point on a slab, with a search for lower electronic states, 2 runs (56 to 64 atoms): 112 to 134 s each on 16 vCPUs (AMD EPYC).", "optB88-vdW single point on a slab, with a search for lower electronic states, 2 runs (56 to 64 atoms): 42 to 45 s each on 16 vCPUs (AMD EPYC).", "RPBE single point on a slab, with a search for lower electronic states, 2 runs (56 to 64 atoms): 54 to 65 s each on 16 vCPUs (Intel Xeon).", "rev-vdW-DF2 force constants of an adsorbate by finite differences in the DFT code, 2 runs (64 atoms): 302 to 532 s each on 16 vCPUs (Intel Xeon)."]}